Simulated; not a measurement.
{"formula": "Mn3B4", "space_group": "Immm", "property": "surface energy and work function", "of": {"face": "(0 0 1)", "termination": "Mn, with B at 0.59 Å beneath it as cut"}, "method": {"name": "r²SCAN on a slab", "program": "dft", "known_error": "In our r²SCAN tests on four faces of Fe and Ni, work functions were 0.25 to 1.0 eV too low, and Fe's mean surface energy matched measurement; other magnets' are untested."}, "notes": ["The slab was started in the crystal's magnetic order, and no other was tried at the face.", "The surface stress is rough: in our test on one face of a metal, it went from 0.8 to 1.9 N/m with the mesh and the thickness.", "The moments are sizes, for each element's outermost atoms, however deep those lie. Each is within a sphere whose radius is about 0.4 of its atom's shortest bond, so a change in that bond at the face changes the value by that alone.", "The cut breaks 45.2 Mn–Mn (2.65 Å) and 22.6 Mn–B (2.20 Å) bonds per nm², for the two new faces together.", "The slab is bare and stoichiometric. A learned potential (PET-OMat) chose its cut and starting positions, from which r²SCAN relaxed it. A reconstruction may have been missed, and no other thickness was tried.", "The remaining notes are on the crystal's structure and ground state.", "r²SCAN can give a metal moments that are too large, or that the real one lacks, and can choose the wrong order."], "values": {"surface_energy_J_per_m2": 2.35, "work_function_eV": 3.42, "tensile_surface_stress_averaged_over_directions_N_per_m": 0.3, "outer_atoms_move_out_from_slab_middle_A": {"Mn": 0.03}, "moment_within_spheres_of_topmost_atoms_μB": {"Mn": 3.17}, "their_moment_within_spheres_in_the_crystal_μB": {"Mn": 2.34}}, "structure": {"cell": {"a": 2.943, "b": 3.004, "c": 12.876}, "sites": [["Mn", "2a", 0, 0, 0], ["Mn", "4j", 0.5, 0, 0.1874], ["B", "4i", 0, 0, 0.4334], ["B", "4j", 0.5, 0, 0.3585]], "relaxed_in": "r²SCAN", "starting_structure": "a calculated one from the Materials Project", "slab": {"atoms": 14, "thickness_A": 12.9, "surface_cell": {"a": 2.94, "b": 3.0, "gamma": 90.0}}}, "ground_state": {"method": "r²SCAN", "program": "dft", "energy_above_hull_meV_per_atom": 20, "magnetic_order": "ferromagnetic"}, "run_times": {"this_property": ["The learned potential PET-OMat, first guess at the structure, which DFT may not use (7 atoms): 7 s on 4 vCPUs (Intel Xeon).", "The learned potential PET-OMat, screening and relaxations of candidate slabs, 3 runs (at most 96 atoms): from 35 s (1 face) to 2.9 min (14 faces) on 16 vCPUs, summing to 4.2 min.", "r²SCAN relaxation in a fixed cell, 4 runs (spin-polarised, cell with vacuum): from 15 s (14 atoms, 156 k-points, 5 steps) to 2.1 min (56 atoms, 39 k-points, 7 steps) on 16 vCPUs (AMD EPYC), summing to 5.8 min.", "r²SCAN single point, 8 runs (spin-polarised): from 17 s (14 atoms, 342 k-points, cell with vacuum) to 2.3 min (28 atoms, 152 k-points, cell with vacuum) on 16 vCPUs (AMD EPYC), summing to 8.7 min.", "Together these used 5.0 vCPU-hours.", "These runs were for 4 cuts of its faces together."]}}